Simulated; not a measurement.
{"formula": "LaNi4Sb2", "space_group": "P4_2/mnm", "property": "relaxed structure and formation energy", "method": {"name": "r²SCAN", "program": "dft", "known_error": "On compounds other than oxides and halides in our tests, it missed measured formation enthalpies by 0.06 eV per atom and volumes by 1.6% on average. Its competing phases and elements may have used any of our builds. Put on one zero, their energies agreed within 0.13 meV per atom in nine of ten, but about one magnetic run in fifty ended in another state."}, "notes": ["A learned potential took the relaxation's first steps, and DFT finished it. No distortion of lower symmetry was looked for, except any that an order of spins or orbitals brings, so the crystal may be unstable against one.", "The values with spin–orbit coupling rest on a further run, with no atom moved. All the others leave it out.", "The hull is built from a list of measured and predicted phases of these elements, in the same method. Most of those were relaxed by a learned potential and then loosely by DFT, which in a few left the potential's cell as it was.", "In our tests the cohesive energies of 22 transition metals missed by 0.4 eV per atom on average, and a compound carries its elements' errors in proportion.", "The states at the Fermi level are averaged over about 0.1 eV.", "The formation energy is relative to double hcp La, ferromagnetic fcc Ni and rhombohedral Sb.", "Our list of phases has no other structure of this formula, so none was compared."], "structure": {"cell": {"a": 7.786, "c": 3.959}, "sites": [["La", "2a", 0, 0, 0], ["Ni", "8i", 0.1375, 0.5834, 0], ["Sb", "4f", 0.2786, 0.2786, 0]], "relaxed_in": "r²SCAN", "before_relaxation": {"source": "a guess, made by putting other elements into a structure that a learned potential had relaxed, and scaling its cell", "space_group": "P4_2/mnm", "cell": {"a": 7.736, "c": 3.909}, "sites": [["La", "2a", 0, 0, 0], ["Ni", "8i", 0.1519, 0.5858, 0], ["Sb", "4f", 0.28, 0.28, 0]]}}, "values": {"formation_energy_eV_per_atom": -0.375, "energy_above_hull_meV_per_atom": 155, "cohesive_energy_eV_per_atom": 4.32, "band_gap_eV": 0.0, "states_at_fermi_level_per_eV_per_atom": 0.8, "unenhanced_sommerfeld_coefficient_mJ_per_K2_per_mol_of_atoms": 1.9, "density_g_per_cm3": 8.54, "volume_Å3_per_atom": 17.14, "magnetic_order": "none", "formation_energy_with_spin_orbit_eV_per_atom": -0.374, "band_gap_with_spin_orbit_eV": 0.0, "states_at_fermi_level_with_spin_orbit_per_eV_per_atom": 0.81, "dimensions_of_bonding": 3, "is_polar": false, "nearest_neighbours_Å": {"Ni–Ni": 2.5, "Ni–Sb": 2.58, "La–Sb": 3.07}, "neighbours": {"La": "6 Sb (2 at 3.07 and 4 at 3.14 Å), 12 Ni (4 at 3.42 and 8 at 3.51 Å) and 2 La at 3.96 Å", "Ni": "6 Ni (1 at 2.50, 4 at 2.66 and 1 at 3.07 Å), 3 Sb (2 at 2.58 and 1 at 2.62 Å) and 3 La (1 at 3.42 and 2 at 3.51 Å) [1 more Sb at 3.41 Å]", "Sb": "6 Ni (4 at 2.58 and 2 at 2.62 Å) and 3 La (1 at 3.07 and 2 at 3.14 Å)"}, "shortest_distances_of_other_pairs_Å": {"Sb–Sb": 3.96}, "lowest_mixture_of_other_formulas": [{"formula": "LaNi2Sb2", "space_group": "P4/nmm", "share_of_atoms": 0.714, "formation_energy_eV_per_atom": -0.742, "structure_is_by_analogy": true}, {"formula": "Ni", "share_of_atoms": 0.286}], "energy_above_that_mixture_meV_per_atom": 155}, "notes_on_the_results": {"notes": ["No lower state came from starting with parallel or opposed spins."]}, "run_times": {"relaxation_and_ground_state": ["The learned potential PET-OMat, first guess at the structure, which DFT may not use (14 atoms): 7 s on 4 vCPUs (AMD EPYC).", "r²SCAN single point, 7 runs (14 atoms): from 17 s (160 k-points, light settings) to 63 s (54 k-points, spin-polarised) on 4 vCPUs (Intel Xeon), summing to 4.4 min.", "r²SCAN single point, 5 runs (spin-polarised, light settings): from 13 s (28 atoms, 96 k-points) to 35 s (14 atoms, 160 k-points) on 16 vCPUs, summing to 1.8 min.", "r²SCAN relaxation (14 atoms, 160 k-points, 5 steps): 18 s on 16 vCPUs (Intel Xeon).", "r²SCAN single point with band energies (14 atoms, 180 k-points, bands at 118 k-points): 11 s on 16 vCPUs (AMD EPYC).", "r²SCAN single point with density of states (14 atoms, 108 k-points, 864-point k-mesh for the density of states): 8 s on 16 vCPUs (AMD EPYC).", "r²SCAN+SOC single point with density of states (14 atoms, 108 k-points, 864-point k-mesh for the density of states): 81 s on 16 vCPUs (Intel Xeon).", "Together these used 78 vCPU-minutes."]}}